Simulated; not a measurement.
{"formula": "Ba2NiPdIn4", "space_group": "Amm2", "property": "electric field gradients and quadrupole couplings", "method": {"name": "r²SCAN", "program": "our DFT code", "known_error": "In our tests on 74 crystals, 83 quadrupole couplings of various elements lay typically 10% from the measured ones, and within 25% four times in five, though small ones can be far off."}, "notes": ["The gradients are for atoms at rest. Vzz is the tensor's principal value of largest size. A coupling is the size of eQVzz/h, for the isotope's tabulated quadrupole moment Q (Stone, IAEA, INDC(NDS)-0833, 2021). A site's number counts its element's sites in the structure's order.", "Spin–orbit coupling is left out, which can move the gradients at and beside In. In our tests it moved some heavy elements' by next to nothing, and Bi's in Bi₂Se₃ by over half.", "The gradient at Pd is what is left of large parts that cancel. In our repeats of gradients over 0.3 × 10²¹ V/m² that passed our other checks, our DFT code's and VASP's sizes differed by over a quarter at 3 of 36 sites of Pd and 12 of 55 of Pt.", "The gradient at Ni is less sure than the known error says. In our repeats of gradients over 0.3 × 10²¹ V/m² that passed our other checks, our DFT code's and VASP's sizes differed by over a quarter at 17 of 48 sites of Ni and 12 of 44 of Ir, against 4% of all others."], "caution": "Some of these results are doubtful; see the notes after them.", "structure": {"cell": {"a": 7.92, "b": 4.498, "c": 11.995}, "sites": [["Ba", "2a", 0, 0, 0], ["Ba", "2b", 0.5, 0, 0.0876], ["Ni", "2a", 0, 0, 0.2671], ["Pd", "2b", 0.5, 0, 0.8184], ["In", "4c", 0.1847, 0, 0.7146], ["In", "4c", 0.2987, 0, 0.369]], "relaxed_in": "r²SCAN", "starting_structure": "a calculated one from the Open Quantum Materials Database"}, "values": {"sites": {"Ba1": {"Vzz_1e21_V_per_m2": 11.4, "asymmetry": 0.57, "isotope": "137Ba", "quadrupole_coupling_size_MHz": 64.8, "highest_NQR_line_MHz": 34.1}, "Ba2": {"Vzz_1e21_V_per_m2": 9.12, "asymmetry": 0.64, "isotope": "137Ba", "quadrupole_coupling_size_MHz": 52.1, "highest_NQR_line_MHz": 27.7}, "Ni": {"Vzz_1e21_V_per_m2": -2.5, "asymmetry": 0.53, "isotope": "61Ni", "quadrupole_coupling_size_MHz": 9.79, "highest_NQR_line_MHz": 5.11}, "Pd": {"Vzz_1e21_V_per_m2": 7.47, "asymmetry": 0.01, "isotope": "105Pd", "quadrupole_coupling_size_MHz": 119, "highest_NQR_line_MHz": 35.8}, "In1": {"Vzz_1e21_V_per_m2": 9.42, "asymmetry": 0.18, "Vzz_axis": "along c", "isotope": "115In", "quadrupole_coupling_size_MHz": 176, "highest_NQR_line_MHz": 29.2}, "In2": {"Vzz_1e21_V_per_m2": 8.91, "asymmetry": 0.39, "Vzz_axis": "at 72° to its shortest bond (to Ni)", "isotope": "115In", "quadrupole_coupling_size_MHz": 166, "highest_NQR_line_MHz": 27.4}}}, "ground_state": {"method": "r²SCAN", "program": "our DFT code", "energy_above_hull_meV_per_atom": 45, "magnetic_order": "none"}, "notes_on_the_results": {"notes": ["By Löwdin's projections, In1's p orbital along the axis of Vzz holds 0.69 electrons, and the two across it 0.76 each on average; In2's p orbital along the axis of Vzz holds 0.67 electrons, and the two across it 0.72 each on average. These counts move charge from anions to cations, so they compare only between sites with like neighbours, and to about 0.03 electron. In our tests an imbalance of under 0.2 electron followed the gradient poorly.", "At Ba1, Ba2, Ni and Pd, a coarser mesh of k-points may change the gradient by up to a quarter, or by 0.04 × 10²¹ V/m² where it is small."]}, "run_times": {"this_property": ["Our DFT code, r²SCAN single point with electric field gradients, 2 runs (8 atoms): 35 s (864 k-points) and 43 s (1,944 k-points) on 16 vCPUs (AMD EPYC).", "Our DFT code, r²SCAN single point (8 atoms, 432 k-points): 57 s on 4 vCPUs (AMD EPYC).", "Together these used 25 vCPU-minutes."]}}